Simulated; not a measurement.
{"title": "GeCl₄(g) + H* → GeCl₃* + HCl(g), at a surface Ge atom next to Si on H-covered Si(001)-2×1", "sort": "exchange with a surface group", "process": "epitaxy on Si from the vapour, or its doping, pretreatment or contamination", "equation": "GeCl₄(g) + H* → GeCl₃* + HCl(g)", "surface": "H-covered Si(001)-2×1: rows of dimers, eight to a cell. Each dangling bond bears H. The site is the two atoms of one dimer (Ge and Si), which each bear H. The step takes place at the first of those two atoms. In the equation, * marks a group on the surface.", "molecules": ["germanium tetrachloride"], "series": [{"series": "exchange with a surface group, as the reaction changes (crystal: Si; face: (001)-2×1; cover of the other sites: H; at a surface Ge atom next to Si)", "what_changes": "the reaction", "here": "GeCl₄(g) + H* → GeCl₃* + HCl(g)"}, {"series": "exchange with a surface group, as the site's atoms change (reaction: GeCl₄(g) + H* → GeCl₃* + HCl(g); crystal: Si; face: (001)-2×1; cover of the other sites: H)", "what_changes": "the site's atoms", "here": "at a surface Ge atom next to Si"}], "method": {"slab": "The slab has 7 atomic layers, and was built at the bulk's r²SCAN+rVV10 lattice constants. Its lowest two layers are held, as is the underside's ending of H. The top's reconstruction and cover were chosen, and weren't tested against others. For this record DFT relaxed all but the 64 held atoms of the slab's 160 (GeSi₁₁₁H₄₈), in a periodic cell of 15.37 by 15.37 Å at 90° (2.36 nm²) that is 27.5 Å high. Any DFT that went into making the slab beforehand, as for its lattice constants, was done in our DFT code, another plane-wave PAW code.", "dft": "Plane-wave PAW DFT in VASP 6.6.1, with a cutoff of 500 eV, the single k-point (0.25, 0.25), Gaussian smearing of 0.02 eV and a dipole correction. Each gas is one molecule in a box, at the same cutoff. The PAW datasets are VASP's Cl_h, Ge_d, H_GW and Si, whose projectors are applied in real space on slabs. Structures were converged on r²SCAN+rVV10's own forces, to 0.03 eV/Å unless a doubt says otherwise, by our optimiser, in which a learned potential only chooses the next point. Each energy is then a single point from a fresh start, with its total moment held at a whole number. Where a closed shell on a slab had orbitals that polarise easily, or a narrow gap, a start with opposed moments was tried too, and a triplet if that won, if the gap was narrow or, in r²SCAN+rVV10, if one atom had filled and empty levels close together. A molecule with a small gap was tried at other total moments. Other methods began from r²SCAN+rVV10's moments, and on a slab kept an open shell's total. The lowest state is given, and that search can miss a lower one. The values in HSE06-D3(BJ), rev-vdW-DF2 and RPBE are such single points on r²SCAN+rVV10's structures, and not those methods' own minima or saddles. RPBE has no dispersion term, so can put a state that dispersion binds, as it does a large adsorbed molecule, far too high. Short launches in RPBE start each run, seed its spins, and print the charges of r²SCAN+rVV10's orbitals, which they then hold still. Their energies and forces, of which VASP can warn, aren't used.", "search": "Paths were searched with the potential PET-MAD (PET-MAD-S 1.6, learned from r²SCAN without spin), with D3(BJ) added. From 1 choice of reacting atoms it relaxed 336 poses with the bonds half made, tried to climb from 48 of them to saddles, and drove the bonds from 30 other starts, and found 18 paths, repeats included. 2 of the lowest paths were then tried in DFT. A path, or another reaction altogether, may exist.", "zero_point_terms": "They are harmonic, from the vibrations of 11 atoms at and around the reacting bonds, with all the others held. Each is for r²SCAN+rVV10's own states, and needn't suit a method whose value is between others. DFT's are from central differences of 0.03 Å, which soften the turning of an X–H, so that a free H₂'s or HF's reads up to about 200i cm⁻¹. "}, "known_errors": ["This sort of step hasn't been checked against measurements. Where 17 of our saddles' energies from the gas were set against experiments, mostly for small molecules on silicon and metals, r²SCAN+rVV10 was off by 0.38 eV on average (70% of their mean size), and too low in 16. On the same structures the error was 0.30 eV (55%) in rev-vdW-DF2, 0.28 eV (51%) in RPBE. These checks, and any counts of repeated searches, are from calculations in our DFT code, another code. On our DFT code's structures for 81 cases, VASP's barriers and energies differed from that code's by a mean 0.016 eV in r²SCAN+rVV10 (1.4% of their mean size), by 0.009 eV or less in HSE06-D3(BJ) and RPBE (under 1%), and by 0.031 eV in rev-vdW-DF2 (3%). In the 38 quickest of 64 cases that were repeated whole, r²SCAN+rVV10's values differed by a median 0.013 eV (1%). But three of those searches ended with another path or site, and had values up to fourfold, or 1.5 eV, apart.", "In 94 random steps of this kind, a second search with two to four times the tries found a path more than 0.1 eV lower, or one with no barrier, in 6, where barriers averaged 1.0 eV. Six slower ones hadn't ended, and neither search can find a mechanism that wasn't among its routes.", "In our DFT code, a finer k-mesh moved barriers and reaction energies by under 0.01 eV on average (under 1%), and by 0.17 eV at most.", "Energies are electronic ones, extrapolated to no smearing, with no zero-point, thermal or entropy terms and no spin–orbit coupling. They hold for this slab and coverage, and the slab's size wasn't varied for this case."], "reacting_bonds": {"where_the_product's_search_began": "the two bonds swap partners", "bonds_to_form": ["Ge161–Ge11", "Cl162–H159"], "bonds_to_break": ["Ge161–Cl162", "Ge11–H159"]}, "outcome": "No path for this step was found, so the barrier is unknown. One search ended thus: “It reacted in another way first.” The product is the lowest that a separate search with the potential found, relaxed by DFT.", "values": [{"quantity": "barrier", "definition": "No path was found.", "eV": null}, {"quantity": "adsorption energy", "definition": "The energy of the adsorbed complex less that of the reactants apart. It's negative where the gas binds, before it reacts. Only places near the reacting sites were searched.", "eV": {"r²SCAN+rVV10": -0.34, "HSE06-D3(BJ)": -0.47, "rev-vdW-DF2": -0.34, "RPBE": 0.29}, "agreement": "The slab's 3 methods with dispersion agree on the sign, and span 0.13 eV, or 38% of r²SCAN+rVV10's value. RPBE, without dispersion, has the opposite sign to r²SCAN+rVV10.", "zero_point_term_to_add_eV": {"r²SCAN+rVV10": 0.02}}, {"quantity": "reaction energy", "definition": "The energy of the products apart less that of the reactants apart. It's negative where the step releases energy.", "eV": {"r²SCAN+rVV10": -0.44, "HSE06-D3(BJ)": -0.66, "rev-vdW-DF2": -0.54, "RPBE": 0.07}, "agreement": "The slab's 3 methods with dispersion agree on the sign, and span 0.22 eV, or 50% of r²SCAN+rVV10's value. RPBE, without dispersion, has the opposite sign to r²SCAN+rVV10.", "zero_point_term_to_add_eV": {"r²SCAN+rVV10": -0.04}}], "notes": ["HSE06-D3(BJ)'s exact exchange is on VASP's coarser grid (PRECFOCK = Fast). "], "states": {"about": "All of these are r²SCAN+rVV10's, unless a key names another method. An atom's number is its place in the cell, and a bonded neighbour is any atom within about 1.3 times the sum of the covalent radii, which at a saddle can be a mere contact. Energies count from the surface before the step, with any arriving gas far away. Stiff vibrations are the harmonic ones above 1300 cm⁻¹, of the atoms around the reacting bonds alone. A slab's gap and edges are those of the whole thin slab at its k-points, surface states and underside included, so they aren't the material's own. Those points omit Γ, so they can overstate even the slab's gap, and serve only to compare states. Where a molecule has no bound empty level, its LUMO is a state of its box. The dipole is the whole cell's, and is positive where its positive end is on top. Bader's charges are left out where their basins were doubtful, and on a slab with covalent bonds between like atoms, where their signs can mislead. Hirshfeld's are on another scale, and are usually several times smaller. ", "in_order": [{"state": "the surface before the step", "is": "a minimum", "lengths_Å": {"Ge11–H159": 1.54}, "stiff_vibrations_per_cm": [2063, 2158], "bonded_neighbours_Å": {"Ge11": "H159 1.54, Si23 2.39, Si27 2.39, Si12 2.45", "H159": "Ge11 1.54"}, "hirshfeld_charges_e": {"Ge11": 0.05, "H159": -0.06}, "gap_eV": {"r²SCAN+rVV10": 1.98, "HSE06-D3(BJ)": 2.42}, "band_edges_from_the_vacuum_eV": {"r²SCAN+rVV10": {"highest_filled": -5.38, "lowest_empty": -3.39}, "HSE06-D3(BJ)": {"highest_filled": -5.61, "lowest_empty": -3.2}}, "dipole_e_Å": 0.21}, {"state": "the arriving gas", "is": "a molecule of GeCl₄", "lengths_Å": {"Ge161–Cl162": 2.12}, "bonded_neighbours_Å": {"Ge161": "Cl162 2.12, Cl163 2.12, Cl165 2.12, Cl164 2.12", "Cl162": "Ge161 2.12"}, "hirshfeld_charges_e": {"Ge161": 0.41, "Cl162": -0.1}, "homo_lumo_gap_eV": {"r²SCAN+rVV10": 5.27, "HSE06-D3(BJ)": 6.34}}, {"state": "the adsorbed complex", "is": "a minimum off the path, the lowest that was found with the gas whole, which may lie at another site", "energy_eV": -0.34, "lengths_Å": {"Ge161–Cl162": 2.12, "Ge161–H154": 3.02, "Cl163–H159": 3.01}, "stiff_vibrations_per_cm": [2098, 2158], "bonded_neighbours_Å": {"H154": "Si10 1.49", "H159": "Ge11 1.53", "Ge161": "Cl162 2.12, Cl164 2.12, Cl163 2.12, Cl165 2.12", "Cl162": "Ge161 2.12", "Cl163": "Ge161 2.12"}, "hirshfeld_charges_e": {"H154": -0.09, "H159": -0.08, "Ge161": 0.41, "Cl162": -0.1, "Cl163": -0.05}, "gap_eV": {"r²SCAN+rVV10": 1.96, "HSE06-D3(BJ)": 2.42}, "dipole_e_Å": 0.22}, {"state": "the surface after the step", "is": "a minimum", "lengths_Å": {"Ge161–Ge11": 2.43}, "stiff_vibrations_per_cm": [2174], "bonded_neighbours_Å": {"Ge11": "Si23 2.39, Si27 2.39, Si12 2.45, Ge161 2.43", "Ge161": "Cl165 2.15, Cl164 2.17, Cl163 2.17, Ge11 2.43"}, "hirshfeld_charges_e": {"Ge11": 0.01, "Ge161": 0.3}, "gap_eV": {"r²SCAN+rVV10": 1.98, "HSE06-D3(BJ)": 2.41}, "band_edges_from_the_vacuum_eV": {"r²SCAN+rVV10": {"highest_filled": -5.71, "lowest_empty": -3.73}, "HSE06-D3(BJ)": {"highest_filled": -5.95, "lowest_empty": -3.55}}, "dipole_e_Å": -0.22}, {"state": "the leaving gas", "is": "a molecule of HCl", "lengths_Å": {"Cl162–H159": 1.28}, "stiff_vibrations_per_cm": [2974], "bonded_neighbours_Å": {"H159": "Cl162 1.28", "Cl162": "H159 1.28"}, "hirshfeld_charges_e": {"H159": 0.11, "Cl162": -0.11}, "homo_lumo_gap_eV": {"r²SCAN+rVV10": 7.8, "HSE06-D3(BJ)": 8.31}}]}, "structures": {"about": "Positions in Å of the reacting groups and the atoms that hold them, with the vacuum along +z. The slab is periodic in its plane, so two bonded atoms may be printed a cell apart. The minima and saddles are r²SCAN+rVV10's.", "the surface before the step": "Ge11 8.40 7.69 15.01; Si12 10.84 7.69 14.99; Si23 7.79 5.74 13.76; Si27 7.79 9.63 13.76; H159 7.85 7.69 16.45", "the surface after the step": "Ge11 8.42 7.69 14.92; Si12 10.87 7.69 14.99; Si23 7.78 5.71 13.74; Si27 7.78 9.67 13.74; Ge161 7.31 7.69 17.08; Cl163 5.99 9.39 17.29; Cl164 6.01 5.97 17.33; Cl165 8.60 7.73 18.80"}, "run_times": ["relaxations with the learned potential PET-MAD and D3(BJ) (160 atoms): 31 s on 8 vCPUs (AMD EPYC).", "search for the step's paths with the learned potential PET-MAD and D3(BJ), 2 runs (165 atoms): 3,844 to 8,927 s each on 16 vCPUs (AMD EPYC, Intel Xeon).", "r²SCAN+rVV10 relaxation in VASP, with the learned potential PET-MAD choosing the steps, 6 runs (160 to 165 atoms): 755 to 1,669 s each on 32 vCPUs (AMD EPYC, Intel Xeon).", "r²SCAN+rVV10 single point in VASP, after a rough start in RPBE, 6 runs (160 to 165 atoms): 528 to 947 s each on 32 vCPUs (AMD EPYC, Intel Xeon).", "r²SCAN+rVV10 relaxation of a molecule in VASP, with the learned potential PET-MAD choosing the steps, 2 runs (2 to 5 atoms): 69 to 121 s each on 8 vCPUs (AMD EPYC).", "r²SCAN+rVV10 single point of a molecule in VASP, after a rough start in RPBE, 2 runs (2 to 5 atoms): 105 to 112 s each on 8 vCPUs (AMD EPYC).", "r²SCAN+rVV10 search for saddles and their ends in VASP, with the learned potential PET-MAD choosing the steps, 2 runs (165 atoms): 32,558 to 45,082 s each on 32 vCPUs (AMD EPYC, Intel Xeon).", "search for the lowest product with the learned potential PET-MAD and D3(BJ) (165 atoms): 277 s on 16 vCPUs (AMD EPYC).", "rev-vdW-DF2 single point of a molecule in VASP, after a rough start in RPBE, 2 runs (2 to 5 atoms): 38 to 62 s each on 8 vCPUs (AMD EPYC).", "RPBE single point of a molecule in VASP, after a rough start in RPBE, 2 runs (2 to 5 atoms): 18 to 35 s each on 8 vCPUs (AMD EPYC).", "HSE06-D3(BJ) single point of a molecule in VASP, after a rough start in RPBE, 2 runs (2 to 5 atoms): 26 to 48 s each on 8 vCPUs (AMD EPYC).", "rev-vdW-DF2 single point in VASP, after a rough start in RPBE, 4 runs (160 to 165 atoms): 373 to 558 s each on 16 vCPUs (AMD EPYC, Intel Xeon).", "RPBE single point in VASP, after a rough start in RPBE, 4 runs (160 to 165 atoms): 344 to 802 s each on 16 vCPUs (AMD EPYC, Intel Xeon).", "HSE06-D3(BJ) single point in VASP, after a rough start in RPBE, 4 runs (160 to 165 atoms): 2,273 to 3,250 s each on 32 vCPUs (AMD EPYC).", "r²SCAN+rVV10 force constants by finite differences in VASP, 4 runs (160 to 165 atoms): 6,872 to 12,706 s each on 32 vCPUs (AMD EPYC, Intel Xeon).", "r²SCAN+rVV10 force constants by finite differences in VASP, 2 runs (2 to 5 atoms): 323 to 1,322 s each on 8 vCPUs (AMD EPYC, Intel Xeon)."]}